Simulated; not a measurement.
{"material": "amorphous SiO₂/largely crystalline HfO₂ with an oxide layer of Ba, at 10.9×10¹⁴ cations/cm²", "family": "thinner and thicker dipole layers between amorphous silica and largely crystalline hafnia", "design": {"dopant": "Ba", "codopant": null, "share": 50, "cations": 12}, "added_cations_1e14_per_cm2": {"Ba": 10.88}, "method": "Learned potentials made this structure. NEP89 quenched the two films, and PET-MAD relaxed them, and then, with every mass set to 25 u, melted the middle of the stack at 5000 K, held it at 3200 K for 4.5 ps, cooled it to 1400 K in 9 ps and then to 100 K, and relaxed it. r²SCAN at 500 eV (PAW, Γ point, dipole correction) then relaxed it for up to 12 steps, towards 0.12 eV/Å. Atoms tagged 0 stayed where the potentials put them, and those tagged 2 moved as one body. The undoped stacks' and crystalline oxides' values were calculated beforehand in the DFT code, with the same PAW files. A threshold shift is the vacuum step of a blank, which is the same stack with a layer of HfO₂, less this stack's. The blank's layer has as many cations as this one. What HSE06 adds to the blank is taken from a blank with eight. No cell was tested for whether bonds still join the silica to the hafnia.", "check_against_measurements": "At this dose the method failed its check. With La, Al and Y, mean shifts from the blank were 0.37 V off, where predicting no shift gives 0.29, though the three came out in the measured order. From the stack with no layer, which wasn't the check's zero, they were 0.20 V off. The measured values were interpolated or scaled from other doses, and the other elements and quantities are unchecked at this one. No measured shift was compared for Ba.", "limits": "There is no silicon channel, gate metal or fixed charge, and the layer was put at the interface by hand. The potentials have no explicit long-range electrostatics. PET-MAD's energies favour large dipoles more than r²SCAN's do, so it probably exaggerates differences between layers. The slab's free faces can set its gap. The melt's height is fixed by an assumed volume for each oxide, which the added thickness mostly repeats.", "note": "This is one small glass. Its step scatters from glass to glass by 0.6 to 1.2 V, depending on the layer, so only the mean of many is a prediction. A state's shares are as the DFT code divides it among the atoms, and another division would give other shares.", "zero_of_the_shifts": "The blank only adds HfO₂ to HfO₂, which should shift nothing, yet its vacuum step lies 0.41 ± 0.05 V from that of the stack with no layer, for an unknown cause. So the zero of these shifts is unsure by about that much, and those from the blank were mostly more negative than the measured ones.", "threshold_shift_of_all_cells_V": {"mean": -1.905, "standard_error": 0.092, "cells": 128, "mean_from_the_stack_with_no_layer": -1.495}, "r2SCAN": {"vacuum_step_hafnia_less_silica_eV": 0.308, "slab_gap_eV": 3.606, "highest_filled_state_shares": {"O": 0.92, "Si": 0.0, "Hf": 0.04, "Ba": 0.03}, "lowest_empty_state_shares": {"O": 0.66, "Si": 0.22, "Hf": 0.0, "Ba": 0.11}, "threshold_shift_V": -1.419, "largest_force_left_eV_per_angstrom": 0.59, "dopants": {"Ba": {"effective_coordination_number": 5.6, "oxygen_bond_angstrom": 2.718, "share_of_its_oxygens_on_Si": 0.56, "share_of_its_oxygens_on_Hf": 0.52}}, "Si_O_Si_bridges": 41, "oxygens_on_one_Si": 15, "O_O_bonds": 0}, "structure_from_the_learned_potentials": {"cell_angstrom": [10.5, 10.5, 32.0], "elements": "O O O Si O Si Si Si O O O O O O Si O Si Si O O O O O O Si O Si O O Si Si Si O Si O O O Si Si O O O O O O O O Si O O O Si O Si O O O O O O Si O Si O Si O Si O Si O Si O O O O O O O Hf O O O O O O Hf Hf Hf O Hf O Hf O O Hf O O O O O O O O O O Hf O O Hf O O O O Hf O Hf Hf O O O O Hf O Hf O O Hf O O O Hf Hf O O Hf Hf Hf Hf O Hf Hf O O Hf Ba Ba O O O Ba O O O Ba O Ba O Ba Ba O Ba O O Ba Ba Ba O Ba", "tags": "101000111111111001111000110001010101111100111011101011100000001001110000112112112122122211111222121211211222112211112222212112211111212222212221111111111111111111111111", "positions_angstrom": [[5.658, 7.7, 11.759], [4.009, 0.845, 6.068], [1.083, 2.118, 12.239], [4.506, 9.771, 6.183], [3.148, 3.468, 6.535], [2.521, 4.906, 7.132], [3.429, 4.699, 10.034], [8.565, 3.042, 9.437], [3.526, 1.639, 11.731], [8.046, 5.13, 13.01], [5.609, 2.356, 13.334], [3.548, 8.6, 10.525], [2.052, 4.104, 10.63], [7.542, 9.416, 12.566], [2.892, 1.167, 15.612], [4.399, 2.02, 8.428], [7.486, 9.611, 6.374], [5.518, 2.606, 9.483], [2.429, 0.833, 14.045], [4.737, 3.816, 10.244], [5.131, 10.318, 12.516], [7.993, 0.663, 6.233], [10.472, 0.589, 6.617], [8.596, 8.468, 5.96], [5.097, 1.47, 12.157], [8.076, 3.535, 10.95], [9.773, 7.464, 6.516], [3.448, 8.718, 5.472], [9.188, 4.302, 8.645], [2.256, 1.02, 12.472], [3.411, 1.947, 7.13], [8.747, 3.8, 12.457], [0.634, 7.739, 5.626], [0.727, 3.34, 11.209], [2.069, 1.305, 7.788], [2.202, 7.678, 12.745], [1.712, 10.134, 11.769], [6.188, 9.318, 11.786], [8.898, 7.597, 16.615], [10.317, 4.398, 12.072], [2.666, 6.396, 6.424], [0.243, 10.16, 9.013], [9.097, 8.516, 10.362], [6.905, 3.125, 8.856], [10.251, 7.319, 17.568], [9.349, 5.873, 6.443], [6.126, 9.652, 10.177], [2.144, 8.567, 11.436], [1.107, 7.987, 10.316], [8.902, 1.745, 8.511], [5.889, 1.618, 10.72], [9.834, 4.478, 7.156], [3.889, 6.038, 10.86], [1.549, 4.203, 16.011], [10.237, 2.652, 10.17], [1.863, 9.152, 7.312], [10.144, 7.732, 8.092], [6.03, 9.548, 5.601], [9.42, 3.087, 6.351], [0.948, 4.583, 7.305], [9.185, 1.55, 6.911], [3.348, 5.159, 8.489], [4.628, 7.414, 10.497], [7.209, 9.273, 7.937], [2.166, 7.961, 6.197], [10.436, 3.97, 15.775], [10.381, 8.592, 9.442], [8.814, 2.442, 13.274], [1.078, 0.036, 7.673], [4.611, 9.432, 7.78], [5.838, 8.989, 8.735], [5.655, 7.423, 9.123], [4.417, 7.719, 18.714], [5.912, 6.243, 20.587], [1.61, 4.309, 26.476], [1.51, 4.768, 17.564], [9.671, 3.352, 18.618], [4.049, 0.8, 26.526], [9.883, 5.093, 17.65], [5.756, 2.436, 20.788], [1.645, 2.562, 24.519], [5.967, 0.81, 22.842], [1.609, 0.809, 26.472], [6.862, 7.803, 26.477], [8.03, 7.626, 22.223], [5.487, 4.303, 25.003], [0.238, 4.305, 25.001], [8.155, 6.052, 26.101], [2.871, 4.198, 22.009], [6.921, 2.75, 22.334], [5.912, 9.632, 20.67], [1.656, 5.9, 22.262], [5.542, 5.172, 17.136], [4.052, 4.302, 26.527], [5.486, 0.801, 25.004], [9.3, 0.804, 26.528], [3.478, 9.386, 21.362], [1.647, 9.553, 24.518], [9.593, 0.452, 19.038], [9.302, 4.304, 26.526], [0.477, 0.804, 22.882], [0.896, 7.836, 22.767], [9.618, 2.556, 24.711], [8.115, 4.566, 21.966], [0.466, 5.642, 20.717], [8.153, 9.551, 26.102], [9.623, 9.557, 24.713], [4.37, 2.551, 24.713], [6.977, 9.375, 22.412], [3.626, 1.521, 19.579], [6.897, 6.054, 24.517], [9.621, 6.054, 24.707], [3.075, 6.682, 21.081], [5.756, 7.048, 17.395], [5.506, 7.794, 22.809], [9.582, 4.159, 20.586], [8.152, 2.554, 26.103], [4.372, 9.55, 24.71], [6.898, 9.548, 24.52], [6.861, 4.306, 26.473], [1.611, 7.802, 26.47], [4.503, 0.741, 21.102], [1.648, 6.05, 24.514], [9.921, 0.808, 20.931], [0.403, 4.254, 22.934], [4.372, 6.051, 24.71], [0.236, 0.807, 25.003], [8.596, 10.134, 21.733], [3.039, 1.095, 22.445], [5.731, 4.308, 22.914], [1.794, 9.683, 22.379], [1.75, 2.676, 22.461], [9.303, 7.802, 26.523], [8.818, 5.567, 19.29], [0.239, 7.803, 24.998], [5.49, 7.801, 25.003], [2.903, 6.051, 26.099], [2.902, 2.553, 26.102], [4.052, 7.801, 26.527], [6.826, 6.051, 22.344], [2.903, 9.55, 26.101], [6.895, 2.552, 24.52], [6.859, 0.802, 26.473], [4.622, 7.821, 20.743], [7.36, 1.424, 18.701], [10.317, 6.427, 13.974], [1.914, 0.188, 16.468], [7.668, 1.495, 16.208], [8.629, 5.986, 16.218], [2.276, 8.31, 17.372], [8.488, 2.305, 21.086], [9.254, 8.515, 15.35], [0.883, 9.868, 20.662], [6.718, 3.579, 15.267], [2.304, 2.731, 15.917], [9.918, 1.282, 15.394], [2.102, 5.32, 14.993], [4.191, 4.357, 19.777], [4.084, 6.327, 13.939], [7.54, 8.083, 17.404], [6.376, 10.093, 15.133], [4.432, 1.037, 15.889], [0.612, 2.591, 20.801], [7.916, 6.273, 10.489], [1.423, 1.812, 18.478], [9.572, 7.923, 20.19], [4.84, 7.804, 15.848], [9.233, 0.426, 11.382]]}, "structure_after_r2SCAN": {"cell_angstrom": [10.5, 10.5, 32.0], "elements": "O O O Si O Si Si Si O O O O O O Si O Si Si O O O O O O Si O Si O O Si Si Si O Si O O O Si Si O O O O O O O O Si O O O Si O Si O O O O O O Si O Si O Si O Si O Si O Si O O O O O O O Hf O O O O O O Hf Hf Hf O Hf O Hf O O Hf O O O O O O O O O O Hf O O Hf O O O O Hf O Hf Hf O O O O Hf O Hf O O Hf O O O Hf Hf O O Hf Hf Hf Hf O Hf Hf O O Hf Ba Ba O O O Ba O O O Ba O Ba O Ba Ba O Ba O O Ba Ba Ba O Ba", "tags": "101000111111111001111000110001010101111100111011101011100000001001110000112112112122122211111222121211211222112211112222212112211111212222212221111111111111111111111111", "positions_angstrom": [[5.673, 7.674, 11.751], [4.009, 0.845, 6.068], [1.152, 2.183, 12.243], [4.506, 9.771, 6.183], [3.148, 3.468, 6.535], [2.521, 4.906, 7.132], [3.44, 4.708, 10.038], [8.588, 3.034, 9.461], [3.642, 1.777, 11.922], [8.068, 5.156, 13.0], [6.007, 2.08, 13.302], [3.589, 8.614, 10.487], [2.057, 4.108, 10.588], [7.545, 9.416, 12.589], [2.916, 1.415, 15.491], [4.399, 2.02, 8.428], [7.486, 9.611, 6.374], [5.528, 2.606, 9.478], [2.414, 0.766, 14.05], [4.755, 3.829, 10.232], [5.093, 10.238, 12.453], [7.993, 0.663, 6.233], [10.472, 0.589, 6.617], [8.596, 8.468, 5.96], [5.207, 1.398, 12.156], [8.114, 3.481, 10.99], [9.773, 7.464, 6.516], [3.448, 8.718, 5.472], [9.188, 4.302, 8.645], [2.317, 1.091, 12.487], [3.411, 1.947, 7.13], [8.794, 3.812, 12.509], [0.634, 7.739, 5.626], [0.741, 3.376, 11.213], [2.069, 1.305, 7.788], [2.182, 7.875, 12.737], [1.821, 10.269, 11.649], [6.215, 9.276, 11.771], [9.145, 7.991, 16.784], [10.328, 4.451, 12.04], [2.666, 6.396, 6.424], [0.243, 10.16, 9.013], [9.106, 8.5, 10.388], [6.922, 3.133, 8.876], [10.549, 7.534, 17.558], [9.349, 5.873, 6.443], [6.171, 9.626, 10.173], [2.183, 8.677, 11.382], [1.144, 8.053, 10.288], [8.902, 1.745, 8.511], [5.87, 1.572, 10.67], [9.834, 4.478, 7.156], [3.877, 6.05, 10.862], [1.529, 4.444, 15.652], [10.264, 2.656, 10.171], [1.863, 9.152, 7.312], [10.144, 7.732, 8.092], [6.03, 9.548, 5.601], [9.42, 3.087, 6.351], [0.948, 4.583, 7.305], [9.185, 1.55, 6.911], [3.348, 5.159, 8.489], [4.637, 7.405, 10.488], [7.209, 9.273, 7.937], [2.166, 7.961, 6.197], [10.375, 4.454, 15.587], [10.373, 8.604, 9.45], [8.94, 2.478, 13.343], [1.078, 0.036, 7.673], [4.611, 9.432, 7.78], [5.838, 8.989, 8.735], [5.655, 7.423, 9.123], [4.962, 7.857, 18.684], [6.462, 6.314, 20.55], [2.057, 4.297, 26.396], [1.732, 5.024, 17.175], [10.25, 3.57, 18.432], [4.496, 0.788, 26.446], [10.138, 5.377, 17.519], [6.088, 2.337, 20.715], [2.092, 2.55, 24.439], [6.428, 0.794, 22.774], [2.056, 0.797, 26.392], [7.308, 7.792, 26.396], [8.53, 7.658, 22.334], [5.933, 4.291, 24.922], [0.685, 4.294, 24.92], [8.602, 6.04, 26.02], [3.26, 4.099, 21.818], [7.322, 2.724, 22.22], [6.266, 9.599, 20.69], [2.095, 5.838, 22.153], [5.881, 5.246, 17.292], [4.498, 4.29, 26.446], [5.933, 0.789, 24.924], [9.746, 0.793, 26.448], [3.778, 9.296, 21.227], [2.094, 9.542, 24.438], [10.175, 0.639, 18.733], [9.749, 4.292, 26.446], [0.823, 0.783, 22.748], [1.327, 7.795, 22.663], [10.065, 2.545, 24.63], [8.554, 4.548, 21.87], [0.879, 5.59, 20.616], [8.6, 9.54, 26.022], [10.07, 9.545, 24.632], [4.816, 2.54, 24.633], [7.456, 9.389, 22.35], [4.025, 1.008, 19.342], [7.343, 6.042, 24.437], [10.068, 6.042, 24.627], [3.57, 6.593, 21.023], [6.29, 7.13, 17.36], [5.974, 7.815, 22.74], [9.95, 4.156, 20.39], [8.598, 2.542, 26.023], [4.818, 9.539, 24.63], [7.344, 9.536, 24.439], [7.308, 4.294, 26.393], [2.058, 7.791, 26.39], [4.863, 0.658, 21.046], [2.094, 6.039, 24.434], [10.342, 0.838, 20.642], [0.859, 4.238, 22.864], [4.818, 6.04, 24.63], [0.682, 0.796, 24.923], [8.884, 10.122, 21.251], [3.397, 1.04, 22.338], [6.178, 4.306, 22.8], [2.139, 9.666, 22.311], [2.105, 2.644, 22.378], [9.75, 7.79, 26.443], [9.089, 5.607, 19.235], [0.685, 7.791, 24.918], [5.936, 7.789, 24.923], [3.349, 6.039, 26.018], [3.348, 2.541, 26.021], [4.498, 7.789, 26.447], [7.337, 6.051, 22.323], [3.35, 9.538, 26.02], [7.342, 2.54, 24.44], [7.305, 0.791, 26.393], [5.085, 7.802, 20.711], [7.566, 0.813, 18.761], [10.255, 6.645, 13.942], [2.146, 0.572, 16.616], [7.667, 1.529, 16.419], [8.589, 6.444, 16.404], [2.625, 9.298, 18.358], [8.87, 2.304, 20.908], [9.377, 8.928, 15.503], [1.216, 9.793, 20.563], [6.654, 3.519, 15.365], [2.12, 2.904, 15.565], [10.065, 1.338, 15.884], [2.095, 5.408, 14.519], [4.918, 4.472, 19.778], [4.076, 6.761, 14.066], [7.927, 8.512, 17.773], [6.464, 10.319, 15.054], [4.478, 1.548, 15.661], [1.015, 2.576, 20.664], [7.919, 6.221, 10.536], [2.111, 2.549, 18.376], [9.961, 7.827, 20.232], [5.54, 7.898, 15.765], [9.286, 0.48, 11.555]]}, "run_times": ["melt and quench of 2 cells with the learned potential PET-MAD, 64 runs (168 atoms): 2,013 to 5,289 s each on 4 vCPUs (AMD EPYC, Intel Xeon).", "r²SCAN relaxation, 127 runs (168 atoms): 137 to 1,746 s each on 16 vCPUs (AMD EPYC, Intel Xeon).", "HSE06 single point, 4 runs (168 atoms): 495 to 1,125 s each on 16 vCPUs (AMD EPYC, Intel Xeon).", "r²SCAN relaxation (168 atoms): 643 s on 16 vCPUs (AMD EPYC)."]}